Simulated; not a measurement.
{"material": "amorphous Si₃₉Ge₂₅S₃₆", "nominal_atomic_percent": {"Ge": 25.0, "S": 36.0, "Si": 39.0}, "how_its_cells_were_made": "A learned potential (a NEP) cooled 6 melts of about 100 atoms (starting temperature 1200 K) at 0.7 K/ps, under 0.3 GPa, and another, PET-MAD, annealed them. VASP, in r²SCAN+rVV10 without spin, then relaxed each glass's atoms and volume at 0 K. The melts were cooled under a load, which was chosen to bring six trial glasses near their measured densities. So fast a quench leaves more disorder than a real glass has, and the composition may really crystallise or unmix.", "cell": "Number 3 of 6. One cell's values scatter about the glass's.", "atoms_in_the_cell": {"Ge": 25, "S": 36, "Si": 39}, "structure": {"method": "A learned potential's quench, last relaxed in r²SCAN+rVV10 by our DFT code.", "cubic_cell_side_angstrom": 13.216, "positions_angstrom": {"Ge": [[11.45, 3.7, 8.19], [10.52, 5.74, 9.27], [8.0, 5.02, 3.68], [6.65, 5.55, 13.06], [4.14, 8.47, 11.22], [6.11, 2.77, 9.94], [6.07, 8.33, 3.84], [3.54, 5.93, 8.03], [9.81, 0.73, 6.34], [6.18, 4.6, 2.04], [5.59, 6.5, 9.41], [0.15, 4.02, 9.93], [3.91, 2.02, 9.09], [12.74, 8.02, 9.0], [7.32, 5.81, 7.73], [7.39, 1.26, 11.3], [6.58, 1.19, 3.33], [7.58, 9.86, 2.41], [8.53, 12.26, 5.02], [4.42, 7.83, 1.96], [6.45, 5.92, 5.36], [9.14, 7.55, 8.13], [3.77, 2.69, 6.7], [11.0, 4.31, 5.76], [5.67, 7.75, 13.08]], "S": [[9.04, 0.13, 1.18], [11.09, 10.68, 1.89], [8.97, 10.39, 6.19], [6.54, 11.14, 12.62], [3.67, 12.93, 11.81], [10.08, 7.26, 5.9], [2.44, 8.35, 5.41], [10.83, 1.21, 11.82], [0.28, 2.31, 3.36], [9.3, 8.79, 12.26], [4.35, 12.23, 2.36], [2.57, 9.86, 12.64], [12.26, 6.92, 12.64], [5.73, 11.89, 9.22], [12.7, 11.36, 11.25], [2.49, 6.74, 11.48], [0.16, 0.83, 9.49], [10.21, 7.14, 2.13], [12.46, 9.8, 5.05], [11.83, 11.28, 7.95], [6.14, 11.97, 5.64], [2.86, 4.4, 0.63], [11.73, 0.1, 5.19], [13.21, 6.59, 7.24], [9.04, 4.56, 10.62], [6.72, 2.14, 6.53], [0.8, 12.02, 2.81], [2.17, 9.34, 8.79], [9.35, 3.39, 0.72], [5.34, 9.03, 7.36], [9.03, 11.78, 10.0], [1.33, 3.25, 6.72], [0.88, 5.56, 4.11], [9.79, 2.34, 4.71], [0.65, 8.46, 2.21], [0.53, 0.92, 13.15]], "Si": [[7.82, 12.41, 2.68], [7.63, 3.36, 8.14], [1.27, 5.1, 8.1], [2.84, 4.68, 4.03], [7.09, 12.19, 10.86], [3.0, 10.39, 5.06], [2.55, 9.21, 1.37], [5.24, 9.95, 5.43], [10.23, 9.12, 5.04], [9.82, 9.16, 2.74], [4.01, 5.5, 2.22], [12.67, 0.28, 11.43], [1.93, 12.13, 6.25], [9.7, 2.09, 8.41], [12.78, 11.76, 6.11], [4.23, 5.0, 5.89], [3.48, 2.29, 1.14], [12.9, 10.22, 2.88], [3.87, 12.88, 9.67], [9.44, 0.69, 10.26], [3.38, 4.85, 11.65], [8.92, 5.11, 12.67], [7.66, 2.85, 4.68], [3.34, 8.2, 7.36], [2.46, 1.41, 12.36], [0.04, 3.78, 4.92], [2.26, 11.51, 8.52], [0.13, 11.92, 9.31], [5.85, 2.35, 1.44], [10.19, 7.03, 13.18], [7.43, 9.28, 0.07], [2.7, 10.96, 2.85], [2.3, 3.03, 10.63], [7.88, 1.82, 0.33], [5.61, 4.77, 11.08], [3.05, 0.88, 5.24], [4.89, 13.14, 4.25], [2.43, 2.35, 3.4], [12.49, 6.2, 10.61]]}}, "density": {"method": "The volume that VASP's r²SCAN+rVV10 gave after the learned potential's quench.", "known_error": "It was about 4% under the measured density in 32 chalcogenide glasses and films.", "g_per_cm3": 2.92}, "thermal_conductivity": {"method": "Calculated by the harmonic theory of Allen and Feldman, in r²SCAN+rVV10 without spin, by our plane-wave PAW DFT code. That relaxed the cell's atoms again at its volume, to 0.003 eV/Å, and found its force constants by perturbation theory, at 300 eV and Γ. They were interpolated to 4×4×4 wavevectors, with the long-ranged forces of the Born charges. A mode's diffusivity sums its couplings to the others by the heat flux, and we gave that sum's delta function a Gaussian's standard deviation of 0.73 meV, which is four spacings of the lower half of the modes. The modes have Bose–Einstein statistics, and the structure is frozen at every temperature. Anharmonicity, the long free paths of sound waves, any electrons' heat and a film's interfaces are left out.", "known_error": "It usually reads low, and it failed its check on changes. For about 35 chalcogenide glasses and films at room temperature, it gave a median of about 0.75 of the measured value, and 0.6 to 1.15 for eight in ten. Most bulk selenides read about 0.7, as did Ge₂Sb₂Te₅, the best-measured film, while one laboratory's films and two Te-rich glasses mostly read high. It followed the changes among bulk Ge–Ga–Se glasses, but among like tellurides it did worse than assuming none. Other temperatures are unchecked, and many such glasses soften or crystallise below 600 K.", "at_300_k_w_per_m_k": 0.304, "along_x_y_and_z_at_300_k_w_per_m_k": [0.314, 0.299, 0.299], "by_temperature_w_per_m_k": {"100 K": 0.234, "150 K": 0.269, "200 K": 0.287, "250 K": 0.298, "300 K": 0.304, "400 K": 0.311, "500 K": 0.315, "600 K": 0.317}}, "dielectric_response": {"method": "Perturbation theory in r²SCAN+rVV10 by our DFT code, on one shifted k-point, with the ions' part from the harmonic modes at Γ. One soft mode can dominate that part in a cell.", "known_error": "These weren't checked against measurements, and defect levels in a quenched cell's gap can inflate them. In 99 chalcogenide cells the electronic constant was a median 6% above that of a method in VASP, and the static one 9%. In this cell, the program warned that the k-points may be too few for this response.", "electronic_dielectric_constant": 10.1, "static_dielectric_constant": 13.6, "mean_born_charges_e": {"Ge": 0.39, "S": -1.8, "Si": 1.42}}, "run_times": ["r²SCAN+rVV10 relaxation, perturbation theory with a field and Allen–Feldman sums in our DFT code (100 atoms): 519 s on 16 vCPUs (AMD EPYC)."]}